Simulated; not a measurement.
{"formula": "Rb2Ca2Si3O9", "space_group": "Pc", "property": "band gap under pressure", "method": {"name": "r²SCAN, from cells of slightly less and more volume with the shape and atoms relaxed, at 0 K", "program": "dft", "known_error": "In our tests of r²SCAN on nine mostly stiff crystals without moments, the gap's dE/d ln V was on average 1.0 eV from the measured one and its dE/dP 7 meV per GPa, though a soft crystal's error per GPa can be many times that."}, "notes": ["The remaining notes are on the crystal's structure and ground state.", "The gap in r²SCAN is typically 20 to 30% too narrow, by our tests."], "values": {"gap_slope_with_pressure_meV_per_GPa": 69.5, "gap_slope_with_log_volume_eV": -4.43, "least_direct_gap_slope_with_log_volume_eV": -4.38, "hydrostatic_bulk_modulus_GPa": 63.6}, "structure": {"cell": {"a": 6.605, "b": 7.408, "c": 12.115, "beta": 119.18}, "sites": [["Rb", "2a", 0, 0.0904, 0], ["Rb", "2a", 0.3882, 0.1597, 0.374], ["Ca", "2a", 0.4342, 0.3338, 0.6873], ["Ca", "2a", 0.9028, 0.4349, 0.4184], ["Si", "2a", 0.4357, 0.3625, 0.9572], ["Si", "2a", 0.6758, 0.0848, 0.1804], ["Si", "2a", 0.9907, 0.2433, 0.7246], ["O", "2a", 0.0368, 0.3232, 0.6161], ["O", "2a", 0.2493, 0.2144, 0.8533], ["O", "2a", 0.3017, 0.4933, 0.0067], ["O", "2a", 0.4525, 0.042, 0.6368], ["O", "2a", 0.5515, 0.4653, 0.8849], ["O", "2a", 0.6315, 0.2338, 0.0686], ["O", "2a", 0.7667, 0.1794, 0.3153], ["O", "2a", 0.8277, 0.3532, 0.7642], ["O", "2a", 0.896, 0.0334, 0.6861]], "relaxed_in": "r²SCAN", "starting_structure": "a calculated one from the Materials Project"}, "ground_state": {"method": "r²SCAN", "program": "dft", "energy_above_hull_meV_per_atom": 0, "band_gap_eV": 4.77, "magnetic_order": "none"}, "notes_on_the_results": {"notes": ["With 2% less and more volume (steps of 0.02 in ln V), and the shape and atoms relaxed, the pressure changes by +1.29 and −1.25 GPa, which is a bulk modulus of 63.6 GPa. Each 1% of volume changes a by 0.27%, b by 0.40% and c by 0.24%, and the angles too.", "The r²SCAN gap changes by +91 meV when squeezed and by −86 meV when stretched, so dE/d ln V is −4.43 eV and dE/dP is 69.5 meV per GPa.", "The least direct gap changes by +88 meV when squeezed and by −88 meV when stretched, so its dE/d ln V is −4.38 eV and its dE/dP is 68.9 meV per GPa."]}, "run_times": {"this_property": ["r²SCAN relaxation in a fixed cell, 9 runs (32 atoms, 80 k-points): from 46 s (4 steps) to 2.3 min (6 steps) on 16 vCPUs (Intel Xeon), summing to 11 min.", "r²SCAN single point with band energies, 3 runs (32 atoms, 24 k-points): from 23 s to 30 s (both of those: bands at 38 k-points) on 16 vCPUs (Intel Xeon), summing to 81 s.", "Together these used 3.3 vCPU-hours."]}}